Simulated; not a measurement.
{"formula": "MgHfPd3", "space_group": "Cm", "property": "optical response and colour of a metal", "method": {"name": "r²SCAN", "program": "dft", "known_error": "In our tests on 21 metals, its reflectance near 633 nm missed the measured one by 4 percentage points in the median, but by 19 to 28 in copper, TiN and AuAl₂, and in an earlier test by 38 in VN."}, "notes": ["The spectrum is that of independent particles, without local fields or spin–orbit coupling. The free electrons' damping isn't calculated, but taken as 0.1 eV. The transitions between bands are smeared by 0.1 eV, and their lifetimes, which would smooth peaks and dips, are left out.", "A reflectance is a flat surface's at normal incidence, and the colour is that of its mirror reflection in daylight. They and ε are means over polarisations. The film is free-standing and has that mean ε, and the sunlight is AM1.5G. The sphere is far smaller than the wavelength, and a value for a range is a mean over photon energy.", "The lowest plasmon is taken as the first energy at which ε₁ rises through zero with an ε₂ under 2, or under 5 if that zero is sharp. The strongest peak of energy loss can lie far higher. Over 8 eV ε₁ often grazes zero, so the plasmon can be many eV wide, and another zero could have counted. Its energy hasn't been tested against measurement."], "values": {"unscreened_plasma_energy_of_free_electrons_eV": 4.46, "least_unscreened_plasma_energy_over_polarisations_eV": 4.21, "polarisation_of_plasmon_and_onset": "none, as they are those of the mean ε", "lowest_plasmon_eV": 9.63, "interband_onset_eV": null, "reflectance_percent": {"450 nm": 49, "550 nm": 48, "633 nm": 46, "650 nm": 46}, "permittivity_at_633_nm": {"ε1": 5.5, "ε2": 17}, "interband_ε2": {"0.5 eV": 44, "0.75 eV": 34, "1 eV": 24, "1.25 eV": 18, "1.5 eV": 15, "2 eV": 17, "3 eV": 14, "5 eV": 10}, "colour_CIELAB": {"L*": 75, "a*": -1, "b*": -1, "C*": 2}, "sunlight_absorbed_by_an_opaque_piece_percent": 47, "daylight_through_a_10_nm_film_percent": 25, "width_of_hyperbolic_range_eV": 0.0, "absorption_of_a_small_sphere_in_water_um2_per_um3": {"400 to 700 nm": 14, "700 to 1350 nm": 7.2}, "mean_interband_ε2_from_800_to_2500_nm": 26}, "structure": {"cell": {"a": 9.037, "b": 3.844, "c": 6.321, "beta": 131.73}, "sites": [["Mg", "2a", 0, 0, 0], ["Hf", "2a", 0.1481, 0, 0.5781], ["Pd", "2a", 0.374, 0, 0.1695], ["Pd", "2a", 0.5671, 0, 0.7865], ["Pd", "2a", 0.7687, 0, 0.3991]], "relaxed_in": "r²SCAN", "starting_structure": "a calculated one from the Alexandria database"}, "ground_state": {"method": "r²SCAN", "program": "dft", "energy_above_hull_meV_per_atom": 95, "magnetic_order": "none"}, "notes_on_the_results": {"notes": ["The free electrons' plasma energy is 4.46 eV (4.6 at 13° from c, 4.6 along b and 4.2 at 28° from a). The mean ε₁ first rises through zero at 1.43 eV, but with an ε₂ of 17 that is too damped to count as a plasmon. The lowest zero that is sharp, or has little loss, is the plasmon at 9.63 eV.", "Up to 8 eV, the mean ε₂ of the transitions between bands has a local peak of 45 at 0.6 eV. It is already over 1 at 0.3 eV, the lowest energy that is looked at, so no onset is given. A clear window, in which it stays under 1 just above the plasmon, is looked for only where the plasmon lies under 5 eV.", "At 633 nm, depending on the polarisation, the reflectance runs from 43 to 49%, a contrast of 5 points by the unrounded values.", "The absorption of a small sphere of it in water has no strong, clear peak between 0.5 and 5 eV, but rises to 53 μm² per μm³ by 5 eV. The sphere's plasmon needs ε₁ near −3.5 and a small ε₂.", "From 2.56 eV to 3.12 eV, ε₁ is negative for one polarisation and positive for another, and that is the widest of several such stretches. But to count as hyperbolic it has to be larger in size than ε₂ in both, and no such range is 0.05 eV wide. Within that stretch it comes nearest at 2.76 eV, where ε is −1.5 + 16i at 10° from c and 5.0 + 17i nearly perpendicular to the bc plane."]}, "run_times": {"this_property": ["r²SCAN single point with independent-particle optics (5 atoms, 768 k-points, 384-point k-mesh for the optics, 92 bands, k·p interpolation between the k-points): 3.9 min on 4 vCPUs (Intel Xeon)."]}}